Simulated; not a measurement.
{"formula": "Cu2MgSnS4", "space_group": "I-42m", "property": "orbital make-up of the electronic states", "method": {"name": "r²SCAN, with Löwdin's projections of the states", "program": "our DFT code", "known_error": "In our tests on 61 crystals, our DFT code and VASP agreed within 0.05 eV on a centre and 1 point on a share nine times in ten, but another choice of orbitals often changes a share by 10 to 60% of itself, and typically moves a centre by 0.1 eV, or by 0.3 for an early metal's d and 0.7 for a metal's p."}, "notes": ["Our DFT code projects the states on free atoms' orbitals, made orthogonal by Löwdin's method, and our own script averages over energy, so counts and shares are approximate.", "A shell's centre is the mean energy of the middle 80% of its filled states, over all its element's atoms, and its marks are the means around their 10% and 90% points. Its count includes its share of the bonds, so a formally empty shell has one too.", "Energies are from the valence-band top, and states are counted down to −12 eV, or −17 for Sn 5s, Sn 5p and S 3p. A shell may have gaps between its marks, so its centre is a mean and needn't be a level. Weight in a distant band can pull a mark far out, and the centre too.", "The shares of the highest filled and the lowest empty state are means over any states that are degenerate with them. Those within 0.3 eV can differ, since a flatter band nearby can outweigh that state.", "The rest of the states lies in shells that aren't named, such as most elements' outer s, or in no orbital, as between the atoms. At the lowest empty state it is so large that the named shells are a poor description. Most metals' empty p shells aren't projected on, so their neighbours' counts and shares take in part of that weight.", "These states are calculated without spin–orbit coupling, which would split Sn 5p.", "The remaining notes are on the crystal's structure and ground state.", "r²SCAN puts Cu's and Ag's filled d levels too high, so such a compound's gap is typically 0.6 to 1.1 eV too narrow, and can close."], "values": {"filled_shells": {"Cu 3d": {"electrons_per_atom": 9.8, "centre_eV": -1.7, "lower_mark_eV": -3.8, "upper_mark_eV": -0.6}, "Sn 5s": {"electrons_per_atom": 1.2, "centre_eV": -9.19, "lower_mark_eV": -14.5, "upper_mark_eV": -5.0}, "Sn 5p": {"electrons_per_atom": 2.0, "centre_eV": null, "lower_mark_eV": null, "upper_mark_eV": -2.2}, "S 3p": {"electrons_per_atom": 4.9, "centre_eV": -3.97, "lower_mark_eV": -5.9, "upper_mark_eV": -1.2}}, "shares_within_0.3_eV_of_the_valence_band_top_percent": {"Cu 3d": 55, "S 3p": 41, "Sn 5p": 1, "the rest": 3}, "shares_within_0.3_eV_of_the_conduction_band_bottom_percent": {"S 3p": 35, "Sn 5s": 23, "Cu 3d": 5, "the rest": 37}, "shares_of_the_highest_filled_state_percent": {"Cu 3d": 53, "S 3p": 46, "the rest": 1}, "shares_of_the_lowest_empty_state_percent": {"S 3p": 27, "Sn 5s": 24, "Cu 3d": 2, "the rest": 47}}, "structure": {"cell": {"a": 5.523, "c": 10.813}, "sites": [["Cu", "4d", 0, 0.5, 0.25], ["Mg", "2a", 0, 0, 0], ["Sn", "2b", 0, 0, 0.5], ["S", "8i", 0.2484, 0.2484, 0.3641]], "relaxed_in": "r²SCAN", "starting_structure": "a calculated one, made by putting other elements into a structure from the Materials Project or the Crystallography Open Database and relaxing it with the learned potential PET-OMat"}, "ground_state": {"method": "r²SCAN", "program": "our DFT code", "energy_above_hull_meV_per_atom": 19, "magnetic_order": "none"}, "notes_on_the_results": {"notes": ["Part of Sn 5p lies far down, among the s bands, which pull its lower mark down to −13.7 eV, and can pull its centre too, which comes out at −6.67 eV, so neither is given as a value."]}, "run_times": {"this_property": ["Our DFT code, r²SCAN single point with density of states (8 atoms, 6×6×6 k-mesh, 11×11×11 k-mesh for the density of states): 14 s on 16 vCPUs (AMD EPYC)."]}}